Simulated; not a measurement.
{"fragment": "BHI", "formula": "BHI", "face": "Mo(110)", "about": "Part of a network of reactions for the thermal atomic layer deposition of Mo on itself. The slab was cut from the crystal at rev-vdW-DF2's lattice (a = 3.149 Å), and is 6.7 Å thick, with its lowest 50% of atoms held. In rev-vdW-DF2's tests of this slab with Cl, CO and an adatom, a finer k-mesh than the energies' moved an energy of adsorption by up to 0.03 eV (1.5%), a wider cell (where the site was the same) by 0.02 eV (0.8%), and more held layers by 0.02 eV (0.9%), where the percentages are of those energies' mean size. ", "method": "Plane-wave PAW DFT. rev-vdW-DF2 made the structures and vibrations, from starts that learned potentials proposed, and r²SCAN+rVV10, optB88-vdW and RPBE are single points on those structures. optB88-vdW is close kin to rev-vdW-DF2, so their agreement shows little, and RPBE has no dispersion, so it binds large fragments too weakly. A star marks what is adsorbed. Each fragment is alone in its cell on a clean face, where a film that grows is crowded and rough. Energies are electronic, with no zero-point energy unless they say so. The slab is Mo64, with its lowest 32 atoms held, in a cell of 1.12 nm² by 22.5 Å, with a dipole correction. Its k-mesh is 2×2 shifted for structures and 3×3 for energies, which are extrapolated from a Gaussian smearing of 0.2 eV. Each energy had a search for lower electronic states. rev-vdW-DF2's also tested for a magnet, and the other methods have spin only where it found one. Free molecules and solids were relaxed in rev-vdW-DF2 too, in cells and meshes of their own, and each method has one cutoff for them and the slab. Atoms count as bonded within 1.22 times the sum of their covalent radii plus 0.1 Å, and hollows of different stacking aren't told apart. Wavenumbers are with the slab held still, so by the reduced mass the stretch of a bond to one of its atoms is too low, by up to about half where that atom is much the lighter.", "search": "The learned potential PET-MAD relaxed 40 starts, which were made by docking it at random sites. It then tried 16 changes to the lowest. Another learned potential relaxed 96 more starts. DFT relaxed 2 of the proposed structures.", "known_errors": ["Against 9 binding energies of H, O and small molecules on Ru, Rh and Ir, derived from measurements, the mean absolute error was 0.33 eV (29% of the mean size) in rev-vdW-DF2, 0.49 (43%) in r²SCAN+rVV10, 0.33 (29%) in optB88-vdW and 0.29 (25%) in RPBE. In rev-vdW-DF2, all of them were too strong. RPBE's error is mostly that of NH₃ and two alkanes, which it binds too weakly or not at all. In rev-vdW-DF2, 7 differences between them of over 0.2 eV (0.61 on average) were 25% off, and 100% had the right sign. So rev-vdW-DF2 missed our pass mark (0.2 eV and 25%, with differences under 50% off and 85% right in sign). Trends between faces are barely tested. No measured case had a halogen, a precursor or a large ligand, or was on Mo or a compound.", "A random 75 early fragments were searched again, about three times as hard and from another seed. In rev-vdW-DF2 that found a state over 0.1 eV lower (3% of a mean formation energy) in 6 of them, by at most 0.8 eV. The larger ones among them had had about 50 to 65 starts on PET-MAD, where later ones have 112."], "first_starts_that_became_something_else_on_PET-MAD": {"BH* + I*": 38}, "formation_energy_eV": {"reaction": "BH3(g) + HI(g) → BHI* + 1.5 H2(g)", "rev-vdW-DF2": -3.27, "r²SCAN+rVV10": -3.5, "optB88-vdW": -3.14, "RPBE": -2.54, "range": "0.96 eV, 31% of their mean size (0.36 eV without RPBE)", "signs": "agree"}, "in_rev-vdW-DF2": {"bonded": "B to 4 Mo; H to 1 Mo; I to 1 Mo", "bonds_to_the_slab_Å": {"B1–Mo(s)": [2.14, 2.2, 2.67, 2.67], "H2–Mo(s)": [2.0], "I3–Mo(s)": [2.91]}, "own_bonds_Å": {"B1–H2": 1.27, "B1–I3": 2.25}, "bader_charge_e": -0.72, "bader_charges_e": {"B1": 0.01, "H2": -0.51, "I3": -0.22}, "work_function_eV": {"clean": 4.84, "with_it": 4.61}, "d_band_centre_of_the_bonded_atoms_when_clean_eV": -0.21, "largest_move_of_a_slab_atom_Å": 0.11, "wavenumbers_cm-1": "9 49 116 148 377 463 601 1056 2066", "structure_Å": "B1 0.00 0.00 1.50; H2 -0.67 -0.95 1.99; I3 0.98 1.36 2.99; Mo(s) -0.90 -1.28 0.04; Mo(s) -1.79 1.33 0.02; Mo(s) 1.84 -1.25 0.02; Mo(s) 0.97 1.38 0.08"}, "doubts": ["Some of these results are doubtful; see the notes after them."], "notes_on_the_results": {"doubts": ["In DFT 1 of its 2 starts didn't stay whole, and the lowest of those became BH* + I*, so this minimum may be a high and short-lived one, whose energy is no guide to how strongly the face binds it."]}, "run_times": ["a search for a fragment's poses with the learned potential PET-MAD (67 atoms): 116 s on 16 vCPUs (AMD EPYC).", "relaxations with a learned potential, and not DFT (67 atoms): 8 s on one shared H100.", "rev-vdW-DF2 relaxation of a slab, 3 runs (64 to 67 atoms): 29 to 234 s each on 16 vCPUs (AMD EPYC).", "rev-vdW-DF2 single point on a slab, with a search for lower electronic states, 3 runs (64 to 67 atoms): 19 to 263 s each on 16 vCPUs (AMD EPYC).", "r²SCAN+rVV10 single point on a slab, with a search for lower electronic states, 2 runs (64 to 67 atoms): 123 to 185 s each on 16 vCPUs (AMD EPYC).", "optB88-vdW single point on a slab, with a search for lower electronic states, 2 runs (64 to 67 atoms): 37 to 46 s each on 16 vCPUs (AMD EPYC).", "RPBE single point on a slab, with a search for lower electronic states, 2 runs (64 to 67 atoms): 32 to 66 s each on 16 vCPUs (AMD EPYC, Intel Xeon).", "rev-vdW-DF2 force constants of an adsorbate by finite differences in the DFT code (67 atoms): 319 s on 16 vCPUs (Intel Xeon)."]}